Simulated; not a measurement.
{"formula": "Ba2AuO3", "space_group": "Cmcm", "property": "electric field gradients and quadrupole couplings", "method": {"name": "r²SCAN", "program": "dft", "known_error": "These runs use's own PAW data, which differ from the ground state's."}, "notes": ["The gradients are for atoms at rest. Vzz is the tensor's principal value of largest size. A coupling is the size of eQVzz/h, for the isotope's tabulated quadrupole moment Q (Stone, IAEA, INDC(NDS)-0833, 2021). A site's number counts its element's sites in the structure's order.", "Spin–orbit coupling is left out, which can move the gradients at and beside Au. In our tests it moved some heavy elements' by next to nothing, and Bi's in Bi₂Se₃ by over half.", "The remaining notes are on the crystal's structure and ground state.", "In our tests on compounds of Rh, Ir, Pd, Pt or Au with oxygen or a halogen, the gap in r²SCAN was typically 30 to 50% narrower than HSE06's, which may itself be too wide."], "caution": "Some of these results are doubtful; see the notes after them.", "structure": {"cell": {"a": 13.078, "b": 5.909, "c": 11.496}, "sites": [["Ba", "8e", 0.3554, 0, 0], ["Ba", "8g", 0.1449, 0.0725, 0.25], ["Au", "4a", 0, 0, 0], ["Au", "4c", 0, 0.6187, 0.25], ["O", "8e", 0.1559, 0, 0], ["O", "8f", 0, 0.2635, 0.109], ["O", "8g", 0.1566, 0.6043, 0.25]], "relaxed_in": "r²SCAN", "starting_structure": "a guess, made by putting other elements into another crystal's structure, and relaxing or resizing it with learned potentials"}, "values": {"sites": {"Ba1": {"Vzz_1e21_V_per_m2": -4.7, "asymmetry": 0.51, "isotope": "137Ba", "quadrupole_coupling_size_MHz": 26.8, "highest_NQR_line_MHz": 14.0}, "Ba2": {"Vzz_1e21_V_per_m2": -9.88, "asymmetry": 0.85, "isotope": "137Ba", "quadrupole_coupling_size_MHz": 56.4, "highest_NQR_line_MHz": 31.4}, "Au1": {"Vzz_1e21_V_per_m2": 24.4, "asymmetry": 0.56, "Vzz_axis": "at 89° to its shortest bond (to O)", "isotope": "197Au", "quadrupole_coupling_size_MHz": 322, "highest_NQR_line_MHz": 169}, "Au2": {"Vzz_1e21_V_per_m2": -41.4, "asymmetry": 0.18, "Vzz_axis": "along a (towards a neighbouring O)", "isotope": "197Au", "quadrupole_coupling_size_MHz": 548, "highest_NQR_line_MHz": 276}, "O1": {"Vzz_1e21_V_per_m2": 12.4, "asymmetry": 0.09, "isotope": "17O", "quadrupole_coupling_size_MHz": 7.68, "highest_NQR_line_MHz": 2.3}, "O2": {"Vzz_1e21_V_per_m2": 14.0, "asymmetry": 0.14, "isotope": "17O", "quadrupole_coupling_size_MHz": 8.69, "highest_NQR_line_MHz": 2.6}, "O3": {"Vzz_1e21_V_per_m2": 9.81, "asymmetry": 0.06, "isotope": "17O", "quadrupole_coupling_size_MHz": 6.07, "highest_NQR_line_MHz": 1.82}}}, "ground_state": {"method": "r²SCAN", "program": "dft", "energy_above_hull_meV_per_atom": 0, "magnetic_order": "none"}, "notes_on_the_results": {"notes": ["By Löwdin's projections in the DFT code, Au1's d orbitals hold 9.04 electrons, and dxy + dx²−y² − (dxz + dyz)/2 − dz² is −0.58, with z along the axis of Vzz; Au2's d orbitals hold 9.44 electrons, and dxy + dx²−y² − (dxz + dyz)/2 − dz² is +0.36, with z along the axis of Vzz. These counts move charge from anions to cations, so they compare only between sites with like neighbours, and to about 0.03 electron. A positive imbalance makes Vzz more positive, but uneven p orbitals, which aren't counted, often outweigh it.", "The gradient at Au1 and Au2 is less sure than the known error says. Those of linear gold(I) were 11 to 38% too small, and those of square-planar gold(III) up to 1.9 mm/s off, most of all where the measured one is near zero.", "Where the asymmetry is near 1, Vzz's sign and axis say little."]}, "run_times": {"this_property": ["r²SCAN single point with electric field gradients (24 atoms, 120 k-points): 37 s on 4 vCPUs (Intel Xeon).", "r²SCAN single point (24 atoms, 120 k-points): 19 s on 16 vCPUs (AMD EPYC).", "Together these used 7.5 vCPU-minutes."]}}